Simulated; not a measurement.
{"formula": "SmRu2", "space_group": "Fd-3m", "property": "plasma frequency and Fermi velocity", "method": {"name": "r²SCAN", "program": "Our DFT code and BoltzTraP2 26.3.1", "known_error": "In our tests on 28 metals, its plasma frequencies missed the measured ones by 13% in the median and were mostly too high, most of all in the magnets Fe and FeSn, at 1.7 and 2.6 times the measured."}, "notes": ["BoltzTraP2 interpolated the bands from 72 irreducible k-points. The sums over the Fermi surface are at 300 K, without spin–orbit coupling. The plasma frequency is Drude's, unscreened. All electrons are taken to have one mean free path λ, which isn't calculated. Correlations that make electrons heavier are left out.", "These are the figures of the magnetic order that is given, and can change much with that order.", "The remaining notes are on the crystal's structure and ground state.", "A real form can lie above another if it is made at high pressure or temperature. DFT can also misrank two forms, as r²SCAN puts rutile above anatase, and hcp Co above bcc.", "Sm is calculated as trivalent, with its 4f electrons held in the core, so their moment and levels are left out. Its PAW file is pslibrary's, regenerated with an added f projector that was set by agreement with VASP."], "caution": "The crystal's structure or ground state is in some doubt; see the notes after the results.", "structure": {"origin_choice": 2, "cell": {"a": 7.575}, "sites": [["Sm", "8a", 0.125, 0.125, 0.125], ["Ru", "16d", 0.5, 0.5, 0.5]], "relaxed_in": "r²SCAN", "starting_structure": "a measured one from the Crystallography Open Database"}, "values": {"plasma_frequency_eV": 3.88, "rms_fermi_velocity_1e5_m_per_s": 3.54, "resistivity_times_mean_free_path_1e-16_ohm_m2": 13.0, "spin_polarisation_of_current_percent": -25}, "ground_state": {"method": "r²SCAN", "program": "our DFT code", "energy_above_hull_meV_per_atom": 23, "magnetic_order_without_4f_moments": "ferromagnetic", "kind_of_order_is_decided_in_this_method": false}, "notes_on_the_results": {"notes": ["The mean plasma frequency is 2.37 eV for the majority spin and 3.07 eV for the minority spin, which add in squares. In these sums the two spins have 0.22 and 0.61 states per eV and atom, with root-mean-square velocities of 4.22 and 3.27 × 10⁵ m/s. With one relaxation time, the current's spin polarisation is 25%, in favour of the minority spin.", "The remaining notes are on the crystal's structure and ground state.", "The crystal lies 23 meV per atom above another structure of this formula, one from the Materials Project in space group P6_3/mmc.", "The magnetic order is undecided, since the lowest states are too close to rank with confidence. DFT often gives a metal weak moments, outside its 4f shells, that the real one lacks, so this one's may not be real. In the real crystal, ordered 4f spins can induce such weak moments, and set their order."]}, "run_times": {"this_property": ["Our DFT code, r²SCAN single point with band energies, 2 runs (6 atoms, 1,024 k-points, spin-polarised): 17 s (bands at 35 k-points) and 19 s (bands at 72 k-points) on 4 vCPUs (AMD EPYC).", "Our DFT code, r²SCAN single point with band energies (6 atoms, 1,024 k-points, bands at 320 k-points, spin-polarised): 23 s on 16 vCPUs (AMD EPYC).", "BoltzTraP2, band interpolation and Boltzmann transport, 2 runs (6 atoms, 24 bands): 9 s (35 irreducible k-points) and 12 s (72 irreducible k-points) on 4 vCPUs (Intel Xeon).", "Together these used 9.9 vCPU-minutes."]}}